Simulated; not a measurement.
{"material": "amorphous SiO₂/largely crystalline HfO₂ with an oxide layer of 75% V and 25% Lu", "family": "dipole layers between amorphous silica and largely crystalline hafnia", "design": {"dopant": "Lu", "codopant": "V", "share": 75}, "added_cations_1e14_per_cm2": {"Lu": 1.81, "V": 5.44}, "method": "Learned potentials made this structure. NEP89 quenched the two films, and PET-MAD relaxed them, and then, with every mass set to 25 u, melted the middle of the stack at 5000 K, held it at 3200 K for 4.5 ps, cooled it to 1400 K in 9 ps and then to 100 K, and relaxed it. r²SCAN at 500 eV (PAW, Γ point, dipole correction) then relaxed it for up to 12 steps, towards 0.12 eV/Å. Atoms tagged 0 stayed where the potentials put them, and those tagged 2 moved as one body. The undoped stacks' and crystalline oxides' values were calculated beforehand in the DFT code, with the same PAW files. A threshold shift is the vacuum step of a blank, which is the same stack with a layer of HfO₂, less this stack's.", "check_against_measurements": "This method missed its check: for six elements, differences between mean shifts were 0.32 V off, where 0.25 was allowed and predicting no change gives 0.44. That supports a large change's direction, and not its size. The other quantities are unchecked. No measured shift was compared for Lu. No measured shift was compared for V.", "limits": "There is no silicon channel, gate metal or fixed charge, and the layer was put at the interface by hand. The potentials have no explicit long-range electrostatics. PET-MAD's energies favour large dipoles more than r²SCAN's do, so it probably exaggerates differences between layers. The slab's free faces can set its gap. The melt's height is fixed by an assumed volume for each oxide, which the added thickness mostly repeats.", "note": "This is one small glass. Its step scatters from glass to glass by 0.6 to 1.2 V, depending on the layer, so only the mean of many is a prediction. A state's shares are as the DFT code divides it among the atoms, and another division would give other shares.", "zero_of_the_shifts": "The blank only adds HfO₂ to HfO₂, which should shift nothing, yet its vacuum step lies 0.26 ± 0.05 V from that of the stack with no layer, for an unknown cause. So the zero of these shifts is unsure by about that much, and those from the blank were mostly more negative than the measured ones. This layer's mean shift is negative from the blank and positive from the stack with no layer, so the calculation doesn't show which way it moves a threshold.", "threshold_shift_of_all_cells_V": {"mean": -0.112, "standard_error": 0.066, "cells": 127, "mean_from_the_stack_with_no_layer": 0.15}, "r2SCAN": {"vacuum_step_hafnia_less_silica_eV": -1.425, "slab_gap_eV": 1.727, "highest_filled_state_shares": {"O": 0.92, "Si": 0.03, "Hf": 0.01, "V": 0.01, "Lu": 0.03}, "lowest_empty_state_shares": {"O": 0.24, "Si": 0.0, "Hf": 0.01, "V": 0.74, "Lu": 0.01}, "threshold_shift_V": -0.183, "largest_force_left_eV_per_angstrom": 0.082, "dopants": {"Lu": {"effective_coordination_number": 5.98, "oxygen_bond_angstrom": 2.261, "share_of_its_oxygens_on_Si": 0.07, "share_of_its_oxygens_on_Hf": 0.79}, "V": {"effective_coordination_number": 4.07, "oxygen_bond_angstrom": 1.743, "share_of_its_oxygens_on_Si": 0.18, "share_of_its_oxygens_on_Hf": 0.5}}, "Si_O_Si_bridges": 44, "oxygens_on_one_Si": 8, "O_O_bonds": 0}, "structure_from_the_learned_potentials": {"cell_angstrom": [10.5, 10.5, 30.0], "elements": "O O O Si O Si O Si O O O Si Si O Si O Si O O Si O O O Si Si O O O Si Si O Si O Si O Si O Si O Si O O Si O Si O O O O Si O O O O O O O O O O Si O Si O Si O O O O O Si O Hf Hf O Hf O O O O O O Hf O Hf Hf O Hf O Hf O O O O O Hf Hf Hf O O Hf O Hf O O O O Hf Hf O O O Hf O O O Hf O O Hf O O O Hf O O O O O O Hf O Hf O O O Hf O O Hf O O Hf O O O V O V O Lu O O O V O O O V V O O O O O O O Lu O V", "tags": "11101001101000111110100100000011100101010110010010110101001111001000111022211212212212111122111211121212112121212212112221222121211121221212122111111111111111111111111111", "positions_angstrom": [[2.738, 5.607, 10.073], [4.776, 0.558, 10.138], [5.918, 8.987, 9.727], [3.048, 6.274, 8.657], [6.222, 6.717, 10.547], [3.704, 4.766, 6.192], [3.866, 1.414, 7.703], [5.276, 9.757, 11.02], [1.298, 9.887, 12.439], [5.513, 8.206, 5.578], [7.508, 6.904, 12.986], [8.765, 9.824, 6.51], [5.03, 0.634, 8.519], [2.208, 0.648, 5.754], [2.453, 9.19, 11.554], [4.83, 2.097, 13.118], [5.69, 7.494, 9.192], [9.473, 8.508, 12.65], [8.468, 1.553, 10.025], [8.962, 6.721, 6.701], [4.855, 6.955, 12.722], [8.94, 5.704, 7.981], [10.147, 10.12, 5.666], [3.262, 6.744, 12.868], [7.987, 1.631, 8.497], [7.657, 6.452, 5.731], [0.04, 3.918, 9.138], [5.44, 9.821, 7.628], [5.764, 9.775, 6.021], [8.961, 4.293, 8.778], [3.953, 9.6, 11.948], [8.65, 7.742, 13.849], [0.892, 1.426, 9.443], [3.611, 1.467, 6.102], [2.461, 5.691, 5.589], [3.244, 7.67, 15.804], [8.666, 0.412, 7.7], [8.495, 2.812, 11.051], [1.766, 6.825, 7.836], [0.912, 10.301, 9.352], [6.324, 6.992, 7.775], [8.168, 4.194, 10.197], [3.064, 4.459, 11.154], [6.371, 1.542, 8.57], [6.106, 6.777, 6.169], [9.561, 0.557, 12.971], [8.414, 3.063, 7.848], [5.112, 5.533, 5.766], [2.226, 9.605, 10.003], [1.471, 6.856, 6.227], [6.351, 9.066, 12.074], [10.194, 9.837, 10.407], [4.819, 0.511, 5.426], [2.905, 5.177, 12.608], [8.879, 8.308, 7.106], [4.597, 3.886, 11.066], [3.632, 4.993, 7.813], [3.628, 3.132, 5.78], [2.401, 7.594, 11.786], [10.067, 2.842, 11.464], [10.207, 9.811, 12.068], [7.849, 8.743, 14.897], [1.202, 9.896, 6.172], [1.726, 8.403, 5.692], [6.272, 7.4, 12.078], [1.096, 9.805, 7.776], [4.09, 7.516, 8.856], [7.354, 10.024, 5.693], [7.311, 2.572, 12.102], [2.044, 3.253, 10.886], [0.644, 2.842, 10.217], [10.402, 6.494, 5.959], [4.004, 9.404, 24.14], [9.261, 9.399, 24.153], [5.151, 0.651, 24.574], [2.808, 9.137, 20.476], [1.327, 4.198, 21.014], [0.224, 2.399, 22.756], [5.545, 2.913, 18.019], [5.476, 5.903, 22.755], [5.147, 4.154, 24.57], [9.461, 2.906, 17.34], [4.0, 5.9, 24.14], [8.007, 2.399, 22.57], [6.426, 9.453, 19.646], [1.342, 0.651, 23.038], [4.258, 9.646, 19.055], [7.965, 9.327, 16.756], [2.455, 5.851, 19.284], [5.996, 6.353, 17.478], [0.227, 9.4, 22.757], [8.002, 5.902, 22.569], [1.992, 0.536, 20.956], [3.658, 4.64, 17.159], [6.767, 4.151, 20.992], [1.337, 7.65, 23.034], [0.498, 5.874, 20.236], [2.094, 2.434, 20.281], [6.789, 7.785, 20.784], [2.711, 0.656, 24.513], [10.077, 8.759, 19.18], [10.404, 7.645, 24.568], [3.929, 5.752, 20.598], [5.146, 7.651, 24.571], [5.508, 5.859, 19.356], [6.255, 0.547, 20.865], [7.965, 0.651, 24.531], [2.905, 10.464, 17.661], [4.001, 2.4, 24.142], [3.881, 3.695, 20.476], [2.75, 5.897, 22.551], [1.089, 1.074, 17.405], [1.338, 4.149, 23.035], [2.756, 9.412, 22.553], [1.885, 3.334, 18.219], [5.482, 9.404, 22.761], [8.999, 2.76, 20.665], [7.853, 5.686, 18.231], [2.707, 4.152, 24.509], [9.259, 2.396, 24.152], [0.222, 5.898, 22.752], [9.36, 7.166, 20.098], [7.961, 7.651, 24.526], [6.592, 4.151, 23.052], [10.404, 4.148, 24.57], [9.582, 6.827, 14.754], [2.754, 2.398, 22.552], [9.31, 4.666, 20.458], [2.708, 7.653, 24.503], [7.708, 2.326, 19.284], [7.61, 5.944, 20.215], [8.773, 4.194, 14.673], [9.256, 5.897, 24.151], [6.645, 8.179, 17.863], [7.961, 4.15, 24.526], [8.011, 9.408, 22.57], [7.426, 2.0, 17.326], [10.408, 0.648, 24.573], [1.238, 7.762, 20.849], [6.596, 0.652, 23.055], [6.035, 4.486, 13.443], [5.481, 2.401, 22.762], [6.591, 7.652, 23.052], [1.582, 9.362, 18.765], [7.084, 5.726, 15.845], [0.941, 4.453, 16.266], [3.832, 2.912, 17.629], [0.103, 2.027, 19.971], [5.636, 3.197, 12.335], [6.679, 2.989, 15.726], [5.617, 2.495, 20.199], [4.662, 7.095, 16.224], [0.208, 9.97, 15.135], [3.547, 1.806, 16.446], [7.16, 4.341, 14.819], [4.044, 7.693, 20.924], [6.633, 0.231, 17.665], [2.144, 6.814, 16.719], [0.562, 2.606, 16.913], [1.912, 5.299, 17.472], [3.533, 1.63, 18.972], [3.115, 9.232, 16.164], [8.457, 9.818, 19.262], [8.54, 0.738, 15.986], [2.816, 7.272, 14.314], [0.277, 5.73, 18.245], [9.536, 8.223, 17.376], [9.38, 5.721, 16.478], [0.353, 2.144, 15.179], [9.878, 0.74, 14.725]]}, "structure_after_r2SCAN": {"cell_angstrom": [10.5, 10.5, 30.0], "elements": "O O O Si O Si O Si O O O Si Si O Si O Si O O Si O O O Si Si O O O Si Si O Si O Si O Si O Si O Si O O Si O Si O O O O Si O O O O O O O O O O Si O Si O Si O O O O O Si O Hf Hf O Hf O O O O O O Hf O Hf Hf O Hf O Hf O O O O O Hf Hf Hf O O Hf O Hf O O O O Hf Hf O O O Hf O O O Hf O O Hf O O O Hf O O O O O O Hf O Hf O O O Hf O O Hf O O Hf O O O V O V O Lu O O O V O O O V V O O O O O O O Lu O V", "tags": "11101001101000111110100100000011100101010110010010110101001111001000111022211212212212111122111211121212112121212212112221222121211121221212122111111111111111111111111111", "positions_angstrom": [[2.713, 5.576, 10.049], [4.802, 0.54, 10.144], [5.942, 8.971, 9.719], [3.048, 6.274, 8.657], [6.192, 6.677, 10.521], [3.704, 4.766, 6.192], [3.866, 1.414, 7.703], [5.291, 9.727, 11.015], [1.298, 9.817, 12.412], [5.513, 8.206, 5.578], [7.496, 6.801, 12.908], [8.765, 9.824, 6.51], [5.03, 0.634, 8.519], [2.208, 0.648, 5.754], [2.472, 9.174, 11.513], [4.79, 1.963, 12.978], [5.687, 7.482, 9.184], [9.49, 8.393, 12.559], [8.469, 1.542, 10.022], [8.962, 6.721, 6.701], [4.84, 6.922, 12.702], [8.94, 5.704, 7.981], [10.147, 10.12, 5.666], [3.244, 6.718, 12.789], [7.987, 1.631, 8.497], [7.657, 6.452, 5.731], [0.04, 3.918, 9.138], [5.44, 9.821, 7.628], [5.764, 9.775, 6.021], [8.961, 4.293, 8.778], [3.963, 9.58, 11.937], [8.658, 7.624, 13.746], [0.858, 1.422, 9.428], [3.611, 1.467, 6.102], [2.461, 5.691, 5.589], [3.288, 7.637, 15.664], [8.666, 0.412, 7.7], [8.492, 2.798, 11.047], [1.766, 6.825, 7.836], [0.917, 10.303, 9.337], [6.324, 6.992, 7.775], [8.167, 4.181, 10.198], [3.05, 4.426, 11.115], [6.371, 1.542, 8.57], [6.106, 6.777, 6.169], [9.54, 0.433, 12.948], [8.414, 3.063, 7.848], [5.112, 5.533, 5.766], [2.254, 9.653, 9.984], [1.471, 6.856, 6.227], [6.353, 9.015, 12.066], [10.209, 9.795, 10.374], [4.819, 0.511, 5.426], [2.897, 5.146, 12.566], [8.879, 8.308, 7.106], [4.577, 3.844, 10.993], [3.632, 4.993, 7.813], [3.628, 3.132, 5.78], [2.431, 7.571, 11.674], [10.059, 2.817, 11.467], [10.215, 9.717, 12.026], [7.871, 8.642, 14.78], [1.202, 9.896, 6.172], [1.726, 8.403, 5.692], [6.253, 7.35, 12.049], [1.096, 9.805, 7.776], [4.09, 7.516, 8.856], [7.354, 10.024, 5.693], [7.299, 2.537, 12.086], [2.033, 3.215, 10.88], [0.627, 2.831, 10.213], [10.402, 6.494, 5.959], [3.925, 9.315, 23.982], [9.182, 9.31, 23.994], [5.071, 0.562, 24.416], [2.709, 9.049, 20.316], [1.264, 4.101, 20.864], [0.145, 2.31, 22.598], [5.561, 2.864, 17.864], [5.397, 5.814, 22.597], [5.068, 4.065, 24.411], [9.456, 2.922, 17.173], [3.921, 5.811, 23.982], [7.927, 2.31, 22.411], [6.299, 9.332, 19.471], [1.262, 0.562, 22.88], [4.171, 9.576, 18.924], [7.848, 9.16, 16.662], [2.424, 5.784, 19.191], [5.886, 6.147, 17.308], [0.148, 9.312, 22.599], [7.923, 5.814, 22.411], [1.926, 0.455, 20.782], [3.758, 4.672, 17.106], [6.696, 4.068, 20.836], [1.257, 7.561, 22.876], [0.436, 5.78, 20.108], [2.07, 2.359, 20.122], [6.708, 7.699, 20.641], [2.631, 0.567, 24.355], [10.017, 8.594, 18.945], [10.324, 7.556, 24.409], [3.92, 5.672, 20.497], [5.067, 7.562, 24.413], [5.459, 5.785, 19.233], [6.189, 0.424, 20.697], [7.886, 0.562, 24.373], [2.849, 10.422, 17.517], [3.922, 2.311, 23.984], [3.839, 3.615, 20.322], [2.67, 5.808, 22.393], [1.094, 1.1, 17.283], [1.259, 4.06, 22.877], [2.676, 9.323, 22.394], [1.926, 3.334, 18.073], [5.402, 9.315, 22.603], [8.984, 2.672, 20.528], [7.777, 5.583, 18.092], [2.628, 4.063, 24.35], [9.179, 2.308, 23.994], [0.142, 5.809, 22.594], [9.288, 7.067, 19.952], [7.882, 7.562, 24.368], [6.513, 4.062, 22.893], [10.324, 4.059, 24.412], [9.582, 6.685, 14.625], [2.675, 2.31, 22.393], [9.246, 4.576, 20.304], [2.628, 7.564, 24.345], [7.699, 2.191, 19.16], [7.538, 5.862, 20.058], [8.749, 4.092, 14.391], [9.177, 5.808, 23.993], [6.51, 8.011, 17.719], [7.881, 4.061, 24.367], [7.931, 9.32, 22.412], [7.44, 1.844, 17.2], [10.329, 0.559, 24.414], [1.145, 7.687, 20.684], [6.517, 0.563, 22.897], [5.904, 4.372, 13.391], [5.402, 2.312, 22.604], [6.512, 7.563, 22.894], [1.512, 9.29, 18.568], [7.069, 5.518, 15.734], [0.983, 4.428, 16.151], [3.844, 2.884, 17.502], [0.08, 1.992, 19.783], [5.592, 3.1, 12.242], [6.755, 2.775, 15.556], [5.592, 2.392, 20.038], [4.72, 7.03, 15.962], [0.326, 9.914, 15.081], [3.535, 1.838, 16.283], [7.155, 4.172, 14.658], [3.957, 7.618, 20.784], [6.529, 0.124, 17.527], [2.243, 6.777, 16.643], [0.556, 2.619, 16.729], [1.959, 5.268, 17.401], [3.53, 1.567, 18.804], [3.179, 9.196, 16.048], [8.386, 9.64, 18.974], [8.614, 0.555, 15.996], [2.739, 7.288, 14.203], [0.276, 5.717, 18.116], [9.431, 7.992, 17.178], [9.354, 5.629, 16.377], [0.321, 2.096, 15.035], [9.904, 0.621, 14.683]]}, "run_times": ["melt and quench of 2 cells with the learned potential PET-MAD, 64 runs (170 atoms): 2,165 to 5,495 s each on 4 vCPUs (AMD EPYC, Intel Xeon).", "r²SCAN relaxation, 128 runs (170 atoms): 115 to 897 s each on 16 vCPUs (AMD EPYC, Intel Xeon).", "HSE06 single point, 4 runs (170 atoms): 672 to 1,406 s each on 16 vCPUs (AMD EPYC, Intel Xeon)."]}